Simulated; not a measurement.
{"formula": "CuMg6ZnO8", "space_group": "P4/mmm", "property": "relaxed structure and formation energy", "method": {"name": "r²SCAN", "program": "dft", "known_error": "On oxides and halides in our tests, it missed measured formation enthalpies by 0.07 eV per atom and volumes by 1% on average. Its competing phases and elements may have used any of our builds. Put on one zero, their energies agreed within 0.13 meV per atom in nine of ten, but about one magnetic run in fifty ended in another state."}, "notes": ["A learned potential took the relaxation's first steps, and DFT finished it. No distortion of lower symmetry was looked for, except any that an order of spins or orbitals brings, so the crystal may be unstable against one.", "The hull is built from a list of measured and predicted phases of these elements, in the same method. Most of those were relaxed by a learned potential and then loosely by DFT, which in a few left the potential's cell as it was.", "In our tests the cohesive energies of 22 transition metals missed by 0.4 eV per atom on average, and a compound carries its elements' errors in proportion.", "The states at the Fermi level are averaged over about 0.1 eV.", "A label such as Mg1 counts that element's sites, in the structure's order.", "The formation energy is relative to fcc Cu, hcp Mg, hcp Zn and O₂ molecules.", "The relaxed crystal is itself among the listed phases, one from the Materials Project.", "Without a U, r²SCAN can turn an insulating oxide or halide with moments into a metal.", "r²SCAN can give a metal moments that are too large, or that the real one lacks, and can choose the wrong order."], "caution": "Some of these results are doubtful; see the notes after them.", "values": {"formation_energy_eV_per_atom": -2.5, "energy_above_hull_meV_per_atom": 30, "cohesive_energy_eV_per_atom": 4.9, "band_gap_eV": 0.0, "states_at_fermi_level_per_eV_per_atom": 0.06, "unenhanced_sommerfeld_coefficient_mJ_per_K2_per_mol_of_atoms": 0.14, "density_g_per_cm3": 4.47, "volume_Å3_per_atom": 9.35, "magnetic_order": "antiferromagnetic", "kind_of_order_is_decided_in_this_method": false, "net_moment_μB_per_formula_unit": 0.0, "dimensions_of_bonding": 3, "is_polar": false, "nearest_neighbours_Å": {"Cu–O": 2.08, "Mg–O": 2.08, "Zn–O": 2.11}, "neighbours": {"Cu": "6 O (2 at 2.08 and 4 at 2.11 Å) [CuO₆ octahedron]", "Mg1, Mg2 and Mg3": "6 O at 2.08 to 2.12 Å [MgO₆ octahedron]", "Zn": "6 O (4 at 2.11 and 2 at 2.12 Å) [ZnO₆ octahedron]", "O1": "4 Mg (2 at 2.11 and 2 at 2.12 Å) and 2 Zn at 2.11 Å", "O2": "4 Mg (2 at 2.08 and 2 at 2.11 Å) and 2 Cu at 2.11 Å", "O3": "1 Cu at 2.08 Å, 4 Mg at 2.11 Å and 1 Zn at 2.12 Å", "O4": "6 Mg (2 at 2.10 and 4 at 2.11 Å)"}, "shortest_distances_of_other_pairs_Å": {"Cu–Mg": 2.96, "Mg–Mg": 2.96, "Mg–Zn": 2.98}, "lowest_mixture_of_other_formulas": [{"formula": "MgO", "space_group": "Fm-3m", "share_of_atoms": 0.75, "formation_energy_eV_per_atom": -2.973, "structure_is_from": "the Materials Project"}, {"formula": "CuO", "space_group": "C2/c", "share_of_atoms": 0.125, "formation_energy_eV_per_atom": -0.771, "structure_is_from": "the Materials Project"}, {"formula": "ZnO", "space_group": "P6_3mc", "share_of_atoms": 0.125, "formation_energy_eV_per_atom": -1.636, "structure_is_from": "the Materials Project"}], "energy_above_that_mixture_meV_per_atom": 30}, "structure": {"cell": {"a": 4.22, "c": 8.397}, "sites": [["Cu", "1a", 0, 0, 0], ["Mg", "1c", 0.5, 0.5, 0], ["Mg", "1d", 0.5, 0.5, 0.5], ["Mg", "4i", 0, 0.5, 0.248], ["Zn", "1b", 0, 0, 0.5], ["O", "2e", 0, 0.5, 0.5], ["O", "2f", 0, 0.5, 0], ["O", "2g", 0, 0, 0.2481], ["O", "2h", 0.5, 0.5, 0.25]], "relaxed_in": "r²SCAN", "before_relaxation": {"source": "a calculated one from the Materials Project", "space_group": "P4/mmm", "cell": {"a": 4.258, "c": 8.524}, "sites": [["Cu", "1a", 0, 0, 0], ["Mg", "1c", 0.5, 0.5, 0], ["Mg", "1d", 0.5, 0.5, 0.5], ["Mg", "4i", 0, 0.5, 0.2488], ["Zn", "1b", 0, 0, 0.5], ["O", "2e", 0, 0.5, 0.5], ["O", "2f", 0, 0.5, 0], ["O", "2g", 0, 0, 0.2506], ["O", "2h", 0.5, 0.5, 0.2502]]}}, "notes_on_the_results": {"notes": ["Through its 6 O, Cu shares edges with 12 Mg, and corners with 4 Cu (Cu–O–Cu 180°) and 2 Zn. Through its 6 O, Mg1 shares edges with 4 Cu and 8 Mg, and corners with 6 Mg (Mg–O–Mg 180°). Through its 6 O, Mg2 shares edges with 8 Mg and 4 Zn, and corners with 6 Mg (Mg–O–Mg 180°). Through its 6 O, Mg3 shares edges with 2 Cu, 8 Mg and 2 Zn, and corners with 6 Mg (Mg–O–Mg 179 to 180°). Through its 6 O, Zn shares edges with 12 Mg, and corners with 2 Cu and 4 Zn (Zn–O–Zn 180°).", "Learned potentials relaxed some other structures of this formula and put them higher, and DFT didn't calculate them, so one may still be lower.", "The magnetic order is undecided, since the lowest states are too close to rank with confidence.", "The Cu ions lie on a symmetry axis and, by a rough count from the net moment, may have their d level partly filled, and no run started from a Jahn–Teller distortion that alternates from ion to ion. So r²SCAN could have missed a gap that needs such a distortion, or an order of the orbitals or charges.", "Its Fermi level lies about 1.2 eV below a gap of about 1.1 eV, with 2 holes between them for every 32 atoms."]}, "run_times": {"relaxation_and_ground_state": ["The learned potential PET-MAD, first guess at the structure, which DFT may not use (16 atoms): 17 s on 4 vCPUs (AMD EPYC).", "r²SCAN single point, 6 runs (16 atoms): from 10 s (192 k-points, light settings) to 17 s (256 k-points, spin-polarised, light settings) on 4 vCPUs (AMD EPYC), summing to 86 s.", "r²SCAN single point, 9 runs (spin-polarised): from 7 s (32 atoms, 96 k-points, light settings) to 29 s (32 atoms, 726 k-points) on 16 vCPUs (AMD EPYC), summing to 2.6 min.", "r²SCAN relaxation (16 atoms, 294 k-points, spin-polarised, 6 steps): 16 s on 16 vCPUs (AMD EPYC).", "r²SCAN single point with band energies (32 atoms, 726 k-points, bands at 100 k-points, spin-polarised): 58 s on 16 vCPUs (AMD EPYC).", "Together these used 68 vCPU-minutes."]}}